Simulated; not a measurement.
{"material": "amorphous In₉₀Sn₁₀ oxide", "nominal_atomic_percent": {"In": 35.29, "O": 60.78, "Sn": 3.92}, "how_its_cells_were_made": "The learned potential PET-MAD-S 1.6 cooled 6 melts of about 102 atoms (starting temperature 3300 to 3700 K) at 75 to 660 K/ps, with its pressure corrected to DFT's, to 45% of their starting temperature, and then to 300 K in a few ps. VASP, in r²SCAN+rVV10 without spin, then relaxed each glass's atoms and volume at 0 K. Springs kept the hot anions from pairing. So fast a quench leaves more disorder than a real glass has, and the composition may really crystallise or unmix.", "cell": "Number 2 of 6. One cell's values scatter about the glass's.", "atoms_in_the_cell": {"In": 36, "O": 62, "Sn": 4}, "structure": {"method": "A learned potential's quench, last relaxed in r²SCAN+rVV10 by our DFT code.", "cubic_cell_side_angstrom": 10.993, "positions_angstrom": {"In": [[0.27, 3.22, 2.3], [9.5, 3.2, 10.64], [10.05, 1.21, 7.6], [7.08, 0.36, 6.57], [8.41, 9.08, 4.17], [3.32, 4.69, 2.34], [1.8, 3.14, 5.26], [4.46, 7.69, 0.02], [8.48, 1.3, 2.18], [5.45, 3.09, 4.38], [10.66, 0.75, 4.56], [2.87, 8.11, 2.67], [0.49, 6.14, 4.58], [2.17, 7.93, 8.65], [1.99, 2.57, 10.11], [4.3, 5.15, 9.1], [9.91, 9.02, 7.17], [5.58, 2.6, 1.2], [1.46, 8.97, 5.32], [6.07, 8.32, 8.2], [4.3, 2.35, 7.35], [0.12, 10.92, 10.32], [5.72, 10.19, 1.95], [9.12, 3.56, 5.26], [1.24, 5.06, 8.08], [2.08, 0.14, 7.56], [8.24, 8.77, 0.3], [6.85, 5.44, 10.97], [3.6, 10.63, 10.3], [5.86, 6.89, 2.99], [3.91, 5.99, 5.67], [2.62, 0.72, 2.44], [10.84, 8.93, 2.31], [8.95, 6.01, 2.41], [9.18, 6.2, 8.85], [7.44, 3.2, 8.11]], "O": [[0.81, 4.82, 6.15], [2.35, 7.1, 4.6], [7.1, 9.61, 9.61], [3.81, 3.84, 5.7], [8.25, 7.55, 7.47], [6.22, 8.22, 1.25], [2.09, 0.85, 0.42], [4.8, 5.26, 3.85], [8.5, 6.82, 10.72], [0.3, 4.06, 9.76], [8.8, 1.79, 9.23], [7.05, 5.38, 2.01], [0.71, 7.95, 7.07], [3.03, 6.27, 7.61], [6.34, 1.25, 8.41], [10.8, 2.35, 5.95], [7.08, 4.25, 5.21], [2.67, 6.49, 10.26], [3.67, 9.39, 1.05], [1.74, 9.86, 9.28], [4.29, 0.03, 3.28], [5.38, 1.25, 5.68], [7.71, 10.73, 0.98], [8.3, 2.05, 6.56], [8.89, 8.06, 2.28], [5.3, 0.62, 0.27], [3.98, 6.58, 1.74], [10.33, 9.4, 0.38], [6.67, 10.17, 3.86], [10.62, 8.16, 4.45], [10.38, 1.78, 0.9], [2.82, 3.76, 8.65], [0.99, 7.09, 1.75], [8.76, 4.92, 7.11], [3.95, 2.72, 2.56], [1.26, 1.75, 3.56], [9.79, 10.39, 8.67], [3.46, 1.16, 8.92], [2.64, 1.6, 6.3], [8.16, 4.48, 9.65], [7.48, 7.17, 4.41], [4.2, 8.82, 9.2], [0.21, 6.61, 9.35], [5.65, 6.68, 6.73], [9.6, 2.49, 3.49], [9.67, 5.3, 4.19], [0.41, 10.63, 6.24], [7.53, 2.34, 0.36], [5.73, 6.64, 9.63], [8.78, 10.25, 5.9], [5.98, 9.61, 6.58], [5.04, 4.28, 0.05], [3.19, 9.77, 6.16], [1.89, 4.05, 0.85], [10.22, 4.81, 1.16], [9.64, 10.64, 3.16], [5.56, 3.93, 7.94], [6.65, 2.12, 2.94], [4.6, 8.34, 3.93], [1.62, 9.77, 3.18], [0.7, 1.39, 8.9], [1.51, 4.49, 3.53]], "Sn": [[7.16, 0.61, 10.13], [0.89, 5.76, 0.17], [4.84, 10.11, 4.99], [7.41, 6.06, 6.06]]}}, "density": {"method": "The volume that VASP's r²SCAN+rVV10 gave after the learned potential's quench.", "known_error": "It was 4% from the measured density (root mean square) in 45 oxide glasses and dense films.", "g_per_cm3": 7.0}, "thermal_conductivity": {"method": "Calculated by the harmonic theory of Allen and Feldman, in r²SCAN+rVV10 without spin, by our plane-wave PAW DFT code. That relaxed the cell's atoms again at its volume, to 0.003 eV/Å, and found its force constants by perturbation theory, at 500 eV and Γ. They were interpolated to 4×4×4 wavevectors, with the long-ranged forces of the Born charges. A mode's diffusivity sums its couplings to the others by the heat flux, and we gave that sum's delta function a Gaussian's standard deviation of 0.99 meV, which is four spacings of the lower half of the modes. The modes have Bose–Einstein statistics, and the structure is frozen at every temperature. Anharmonicity, the long free paths of sound waves, any electrons' heat and a film's interfaces are left out.", "known_error": "It usually reads low, and it failed its check on films. For about 55 bulk oxide glasses at room temperature, it gave a median 0.8 of the measured value, and 0.65 to 1.1 for eight in ten. About a quarter of those were measured as diffusivities, which we multiplied by our own heat capacities. For 19 oxide and nitride films the median was 0.8 too, but that range was 0.5 to 1.6, and it predicted the changes between one laboratory's films no better than assuming none. In–Zn and In–Ga–Zn oxides read 0.45 to 0.75, and no oxide of Hf or Zr could be checked. Other temperatures are nearly unchecked, and the cold values can be much lower still, as Si₃N₄'s was at 100 K.", "at_300_k_w_per_m_k": 0.852, "along_x_y_and_z_at_300_k_w_per_m_k": [0.841, 0.848, 0.867], "by_temperature_w_per_m_k": {"100 K": 0.47, "150 K": 0.625, "200 K": 0.731, "250 K": 0.803, "300 K": 0.852, "400 K": 0.91, "500 K": 0.94, "600 K": 0.958}}, "dielectric_response": {"method": "Perturbation theory in r²SCAN+rVV10 by our DFT code, on a shifted 2×2×2 mesh, with the ions' part from the harmonic modes at Γ. One soft mode can dominate that part in a cell.", "known_error": "These weren't themselves checked against measurements. In 356 oxide cells both constants were a median 2% above those of a method in VASP, whose static constant erred by about 25% against measured oxides. That one was 1.6 to 1.8 times too high for five of nine films with much La or Zr, and only 0.4 to 0.6 of the four highest measured constants, those of Nb₂O₅, SrTa₂O₆, LaLuO₃ and a bismuth borate.", "electronic_dielectric_constant": 4.6, "static_dielectric_constant": 18.3, "mean_born_charges_e": {"In": 3.29, "O": -2.17, "Sn": 4.02}}, "notes_on_the_results": {"remarks": ["4 of the 6 melts showed Bragg peaks at first, and ended amorphous only when cooled again, faster."]}, "run_times": ["r²SCAN+rVV10 relaxation, perturbation theory with a field and Allen–Feldman sums in our DFT code (102 atoms): 659 s on 16 vCPUs (AMD EPYC)."]}